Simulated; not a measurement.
{"formula": "ZnBeS2", "space_group": "Cm", "property": "elastic stiffness", "method": {"name": "r²SCAN, from the stresses under strains of about 1% with the atoms relaxed, at 0 K", "program": "dft", "known_error": "In our tests of r²SCAN on semiconductors and insulators without moments, the bulk modulus was typically 6% from the measured one (167 crystals), and the shear modulus 4%, mostly too high (57)."}, "notes": ["The constants are the independent ones, in Voigt's notation, with x along a and y in the plane of a and b.", "The first three moduli are a polycrystal's, as Hill's means of Reuss's and Voigt's bounds, and they give the sound speeds and the Debye temperature. The hydrostatic bulk modulus is a single crystal's, in the limit of zero pressure. The minimum conductivity is Cahill's estimate of what vibrations alone would carry in the same solid fully disordered, at high temperature, and isn't the crystal's.", "An elastically stable crystal can still have unstable vibrations.", "The remaining notes are on the crystal's structure and ground state.", "The gap in r²SCAN is typically 20 to 30% too narrow, by our tests."], "values": {"bulk_modulus_GPa": 87.1, "shear_modulus_GPa": 49.3, "young_modulus_GPa": 124, "poisson_ratio": 0.26, "elastically_stable": true, "elastic_constants_GPa": {"C11": 172, "C12": 37.8, "C13": 52.2, "C22": 157, "C23": 59.6, "C33": 156, "C44": 58.0, "C55": 51.6, "C66": 38.1, "C15": 4.9, "C25": 11.9, "C35": -18.0, "C46": 12.1}, "density_g_per_cm3": 3.41, "hydrostatic_bulk_modulus_GPa": 87.1, "bulk_modulus_bounds_GPa": [87.1, 87.1], "shear_modulus_bounds_GPa": [46.7, 51.9], "universal_anisotropy_index": 0.56, "bulk_over_shear_modulus": 1.77, "young_moduli_along_x_y_z_GPa": [150, 126, 114], "linear_compressibilities_along_x_y_z_per_TPa": [3.85, 4.09, 3.55], "longitudinal_sound_speed_km_per_s": 6.69, "transverse_sound_speed_km_per_s": 3.8, "mean_sound_speed_km_per_s": 4.22, "debye_temperature_K": 491, "minimum_lattice_thermal_conductivity_W_per_m_K": 1.2}, "structure": {"cell": {"a": 11.983, "b": 3.611, "c": 6.317, "beta": 99.55}, "sites": [["Zn", "2a", 0, 0, 0], ["Zn", "2a", 0.2434, 0, 0.7345], ["Be", "2a", 0.4926, 0, 0.4851], ["Be", "2a", 0.7488, 0, 0.2483], ["S", "2a", 0.1962, 0, 0.0763], ["S", "2a", 0.4392, 0, 0.7849], ["S", "2a", 0.6717, 0, 0.5272], ["S", "2a", 0.9284, 0, 0.3209]], "relaxed_in": "r²SCAN", "starting_structure": "a calculated one from the Alexandria database"}, "ground_state": {"method": "r²SCAN", "program": "dft", "energy_above_hull_meV_per_atom": 23, "magnetic_order": "none"}, "run_times": {"this_property": ["r²SCAN relaxation in a fixed cell for the elastic constants, 4 runs (8 atoms, 128 k-points, 4 steps): 18 to 23 s each on 4 vCPUs (AMD EPYC), summing to 83 s.", "r²SCAN relaxation in a fixed cell for the elastic constants, 4 runs (8 atoms, 128 k-points, 4 steps): 12 to 15 s each on 16 vCPUs (AMD EPYC), summing to 53 s.", "Together these used 20 vCPU-minutes."]}}